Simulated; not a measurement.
{"material": "amorphous Ti₆₂Nb₂₃La₁₀Zr₅ oxide", "nominal_atomic_percent": {"La": 3.26, "Nb": 7.5, "O": 67.37, "Ti": 20.23, "Zr": 1.63}, "how_its_cells_were_made": "The learned potential PET-MAD-S 1.6 cooled 6 melts of about 99 atoms (starting temperature 2900 to 3500 K) at 64 to 77 K/ps, with its pressure corrected to DFT's, to 45% of their starting temperature, and then to 300 K in a few ps. VASP, in r²SCAN+rVV10 without spin, then relaxed each glass's atoms and volume at 0 K. Springs kept the hot anions from pairing. So fast a quench leaves more disorder than a real glass has, and the composition may really crystallise or unmix.", "cell": "Number 3 of 6. One cell's values scatter about the glass's.", "atoms_in_the_cell": {"La": 3, "Nb": 7, "O": 66, "Ti": 20, "Zr": 2}, "structure": {"method": "A learned potential's quench, last relaxed in r²SCAN+rVV10 by our DFT code.", "cubic_cell_side_angstrom": 10.517, "positions_angstrom": {"La": [[4.26, 5.25, 2.91], [7.64, 7.85, 8.81], [7.75, 1.38, 8.55]], "Nb": [[9.48, 10.13, 1.0], [10.41, 8.29, 3.57], [5.23, 2.79, 0.38], [0.73, 7.63, 8.16], [7.81, 4.71, 6.85], [4.19, 1.28, 3.14], [7.39, 0.6, 3.75]], "O": [[8.9, 3.15, 6.66], [8.02, 0.35, 2.03], [0.96, 1.68, 5.59], [8.15, 5.32, 8.55], [2.17, 4.21, 2.95], [5.23, 2.87, 2.37], [6.76, 3.44, 9.94], [3.5, 9.44, 1.06], [8.39, 2.26, 3.95], [10.23, 4.97, 0.35], [1.71, 2.85, 0.45], [3.97, 1.28, 1.09], [2.93, 6.55, 1.23], [10.39, 3.68, 4.32], [4.24, 2.34, 9.36], [3.82, 5.6, 7.4], [1.96, 4.25, 5.65], [3.63, 2.83, 7.06], [0.48, 9.55, 7.89], [3.8, 7.02, 4.73], [4.8, 8.52, 6.67], [2.75, 0.14, 6.88], [3.63, 2.56, 4.5], [2.06, 8.71, 3.19], [8.14, 3.78, 1.66], [8.88, 8.14, 4.79], [2.37, 7.74, 9.54], [0.89, 9.47, 0.66], [6.42, 8.74, 0.48], [6.69, 9.56, 4.69], [0.88, 5.81, 7.33], [4.88, 7.16, 9.17], [8.86, 8.22, 1.77], [6.74, 6.4, 6.31], [2.37, 7.95, 7.11], [5.62, 0.07, 2.52], [9.76, 0.89, 7.19], [5.45, 0.94, 7.09], [9.39, 3.0, 9.56], [0.6, 9.23, 5.32], [10.37, 1.21, 0.92], [0.61, 7.18, 2.04], [10.17, 7.42, 9.8], [9.51, 7.73, 7.32], [10.3, 9.97, 2.98], [7.76, 9.65, 7.31], [7.94, 6.24, 0.43], [9.18, 5.67, 5.84], [6.5, 7.03, 3.39], [3.97, 10.22, 4.57], [6.37, 3.48, 7.05], [2.23, 4.96, 9.36], [1.18, 2.95, 8.09], [2.24, 1.35, 2.88], [2.08, 0.8, 9.17], [8.66, 9.99, 9.86], [4.92, 4.65, 5.2], [6.25, 1.0, 10.47], [4.46, 9.95, 9.15], [1.02, 6.85, 4.7], [8.83, 0.26, 5.07], [5.85, 1.52, 4.64], [7.41, 4.62, 4.48], [9.09, 5.98, 3.15], [4.25, 4.4, 0.41], [5.39, 6.4, 1.11]], "Ti": [[3.88, 1.02, 8.22], [6.81, 7.28, 1.57], [9.43, 9.49, 6.5], [5.02, 2.9, 5.89], [2.17, 8.27, 1.4], [0.77, 3.72, 9.84], [9.78, 6.69, 0.9], [0.47, 5.4, 5.49], [8.7, 4.08, 3.34], [5.4, 10.05, 5.8], [7.87, 6.57, 4.5], [9.68, 1.96, 5.46], [5.27, 10.16, 0.67], [3.66, 6.01, 10.2], [1.15, 0.88, 7.49], [3.78, 8.37, 8.43], [2.42, 4.29, 7.48], [1.79, 2.96, 4.06], [4.78, 6.29, 6.06], [8.37, 4.27, 10.4]], "Zr": [[2.6, 8.74, 5.17], [1.88, 0.83, 0.73]]}}, "density": {"method": "The volume that VASP's r²SCAN+rVV10 gave after the learned potential's quench.", "known_error": "It was 4% from the measured density (root mean square) in 45 oxide glasses and dense films.", "g_per_cm3": 4.66}, "thermal_conductivity": {"method": "Calculated by the harmonic theory of Allen and Feldman, in r²SCAN+rVV10 without spin, by our plane-wave PAW DFT code. That relaxed the cell's atoms again at its volume, to 0.003 eV/Å, and found its force constants by perturbation theory, at 500 eV and Γ. They were interpolated to 4×4×4 wavevectors, with the long-ranged forces of the Born charges. A mode's diffusivity sums its couplings to the others by the heat flux, and we gave that sum's delta function a Gaussian's standard deviation of 1.2 meV, which is four spacings of the lower half of the modes. The modes have Bose–Einstein statistics, and the structure is frozen at every temperature. Anharmonicity, the long free paths of sound waves, any electrons' heat and a film's interfaces are left out.", "known_error": "It usually reads low, and it failed its check on films. For about 55 bulk oxide glasses at room temperature, it gave a median 0.8 of the measured value, and 0.65 to 1.1 for eight in ten. About a quarter of those were measured as diffusivities, which we multiplied by our own heat capacities. For 19 oxide and nitride films the median was 0.8 too, but that range was 0.5 to 1.6, and it predicted the changes between one laboratory's films no better than assuming none. In–Zn and In–Ga–Zn oxides read 0.45 to 0.75, and no oxide of Hf or Zr could be checked. Other temperatures are nearly unchecked, and the cold values can be much lower still, as Si₃N₄'s was at 100 K.", "at_300_k_w_per_m_k": 1.01, "along_x_y_and_z_at_300_k_w_per_m_k": [0.989, 1.03, 1.01], "by_temperature_w_per_m_k": {"100 K": 0.462, "150 K": 0.671, "200 K": 0.824, "250 K": 0.933, "300 K": 1.01, "400 K": 1.11, "500 K": 1.17, "600 K": 1.2}}, "dielectric_response": {"method": "Perturbation theory in r²SCAN+rVV10 by our DFT code, on a shifted 2×2×2 mesh, with the ions' part from the harmonic modes at Γ. One soft mode can dominate that part in a cell.", "known_error": "These weren't themselves checked against measurements. In 356 oxide cells both constants were a median 2% above those of a method in VASP, whose static constant erred by about 25% against measured oxides. That one was 1.6 to 1.8 times too high for five of nine films with much La or Zr, and only 0.4 to 0.6 of the four highest measured constants, those of Nb₂O₅, SrTa₂O₆, LaLuO₃ and a bismuth borate.", "electronic_dielectric_constant": 5.34, "static_dielectric_constant": 31.1, "mean_born_charges_e": {"La": 4.53, "Nb": 6.38, "O": -2.62, "Ti": 5.14, "Zr": 5.75}}, "run_times": ["r²SCAN+rVV10 relaxation, perturbation theory with a field and Allen–Feldman sums in our DFT code (98 atoms): 504 s on 16 vCPUs (AMD EPYC)."]}